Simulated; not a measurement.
{"formula": "Ag2HgSnS4", "space_group": "Pmn2_1", "property": "infrared spectrum", "method": {"name": "r²SCAN+rVV10, from the harmonic vibrations at Γ and the Born charges, with the response to a field in r²SCAN", "program": "dft", "known_error": "In our tests of r²SCAN on 200 measured infrared and Raman lines of 41 crystals, half of the frequencies were within 1.6% and nine in ten within 7%, soft ones worst, but no intensity was compared with a measurement."}, "notes": ["By symmetry, the optical modes are 10A2, seen in Raman spectra alone; and 13A1 + 9B1 + 13B2, seen in both Raman and infrared spectra.", "Only a few kinds of bond are examined in naming a mode's motion, so it may also stretch others.", "The lines are at their harmonic, transverse frequencies. Stability away from Γ wasn't calculated. Intensities are areas, averaged over directions and for a mole of the formula as it's written. A relative one has the largest as 100, and is null where symmetry forbids the line. Brackets give the direction of the field that is absorbed. Only the main shares of the kinetic energy are given.", "The values leave out spin–orbit coupling.", "The remaining notes are on the crystal's structure and ground state.", "r²SCAN+rVV10 puts Cu's and Ag's filled d levels too high, so such a compound's gap is typically 0.6 to 1.1 eV too narrow, and can close."], "caution": "Some of these results are doubtful; see the notes after them.", "values": {"infrared_active_lines": 35, "strongest_line_cm-1": 325, "its_intensity_km_per_mol": 344, "total_intensity_km_per_mol": 2086, "highest_polar_longitudinal_frequency_cm-1": 360, "lines": [{"frequency_cm-1": 18, "symmetry": "B1 (∥ a)", "relative_intensity": 2, "raman_active": true, "kinetic_energy": "Ag 45%, Hg 44%"}, {"frequency_cm-1": 21, "symmetry": "A2", "relative_intensity": null, "raman_active": true, "kinetic_energy": "Hg 56%, Ag 26%"}, {"frequency_cm-1": 23, "symmetry": "A2", "relative_intensity": null, "raman_active": true, "kinetic_energy": "Ag 62%, Hg 20%"}, {"frequency_cm-1": 25, "symmetry": "A1 (∥ c)", "relative_intensity": 0, "raman_active": true, "kinetic_energy": "Hg 45%, Ag 43%"}, {"frequency_cm-1": 31, "symmetry": "B2 (∥ b)", "relative_intensity": 0, "raman_active": true, "kinetic_energy": "Hg 63%, Ag 26%"}, {"frequency_cm-1": 34, "symmetry": "A1 (∥ c)", "relative_intensity": 0, "raman_active": true, "kinetic_energy": "Hg 55%, Ag 34%"}, {"frequency_cm-1": 40, "symmetry": "A2", "relative_intensity": null, "raman_active": true, "kinetic_energy": "Ag 89%"}, {"frequency_cm-1": 40, "symmetry": "B1 (∥ a)", "relative_intensity": 0, "raman_active": true, "kinetic_energy": "Ag 88%"}, {"frequency_cm-1": 47, "symmetry": "B2 (∥ b)", "relative_intensity": 0, "raman_active": true, "kinetic_energy": "Hg 59%, Sn 21%"}, {"frequency_cm-1": 52, "symmetry": "A1 (∥ c)", "relative_intensity": 2, "raman_active": true, "kinetic_energy": "Sn 34%, Hg 31%, Ag 25%"}, {"frequency_cm-1": 56, "symmetry": "B2 (∥ b)", "relative_intensity": 0, "raman_active": true, "kinetic_energy": "Ag 65%, Sn 22%"}, {"frequency_cm-1": 56, "symmetry": "A2", "relative_intensity": null, "raman_active": true, "kinetic_energy": "Ag 76%"}, {"frequency_cm-1": 59, "symmetry": "A1 (∥ c)", "relative_intensity": 0, "raman_active": true, "kinetic_energy": "Ag 63%, Sn 21%"}, {"frequency_cm-1": 61, "symmetry": "B1 (∥ a)", "relative_intensity": 0, "raman_active": true, "kinetic_energy": "Ag 67%, Sn 22%"}, {"frequency_cm-1": 86, "symmetry": "B2 (∥ b)", "relative_intensity": 0, "raman_active": true, "kinetic_energy": "Ag 74%, Hg 24%"}, {"frequency_cm-1": 101, "symmetry": "B2 (∥ b)", "relative_intensity": 10, "raman_active": true, "kinetic_energy": "Ag 50%, Sn 34%"}, {"frequency_cm-1": 102, "symmetry": "A2", "relative_intensity": null, "raman_active": true, "kinetic_energy": "Sn 50%, Hg 20%, S 17%"}, {"frequency_cm-1": 104, "symmetry": "B1 (∥ a)", "relative_intensity": 14, "raman_active": true, "kinetic_energy": "Ag 39%, Sn 29%, Hg 20%"}, {"frequency_cm-1": 110, "symmetry": "A1 (∥ c)", "relative_intensity": 5, "raman_active": true, "kinetic_energy": "Sn 40%, Ag 35%"}, {"frequency_cm-1": 120, "symmetry": "A1 (∥ c)", "relative_intensity": 0, "raman_active": true, "kinetic_energy": "Ag 51%, Sn 35%"}, {"frequency_cm-1": 122, "symmetry": "B2 (∥ b)", "relative_intensity": 0, "raman_active": true, "kinetic_energy": "Sn 51%, Ag 28%"}, {"frequency_cm-1": 188, "symmetry": "A2", "relative_intensity": null, "raman_active": true, "kinetic_energy": "S 85%, Ag 15%", "motion": "stretches Ag–S"}, {"frequency_cm-1": 192, "symmetry": "B1 (∥ a)", "relative_intensity": 67, "raman_active": true, "kinetic_energy": "S 78%", "motion": "stretches Ag–S"}, {"frequency_cm-1": 208, "symmetry": "A1 (∥ c)", "relative_intensity": 85, "raman_active": true, "kinetic_energy": "S 84%", "motion": "stretches Ag–S"}, {"frequency_cm-1": 211, "symmetry": "A2", "relative_intensity": null, "raman_active": true, "kinetic_energy": "S 94%"}, {"frequency_cm-1": 225, "symmetry": "B1 (∥ a)", "relative_intensity": 26, "raman_active": true, "kinetic_energy": "S 95%", "motion": "stretches Ag–S"}, {"frequency_cm-1": 228, "symmetry": "B2 (∥ b)", "relative_intensity": 45, "raman_active": true, "kinetic_energy": "S 88%", "motion": "stretches Ag–S"}, {"frequency_cm-1": 228, "symmetry": "A1 (∥ c)", "relative_intensity": 33, "raman_active": true, "kinetic_energy": "S 87%"}, {"frequency_cm-1": 229, "symmetry": "B1 (∥ a)", "relative_intensity": 9, "raman_active": true, "kinetic_energy": "S 98%", "motion": "stretches Ag–S"}, {"frequency_cm-1": 232, "symmetry": "A2", "relative_intensity": null, "raman_active": true, "kinetic_energy": "S 89%", "motion": "stretches Ag–S"}, {"frequency_cm-1": 232, "symmetry": "B2 (∥ b)", "relative_intensity": 40, "raman_active": true, "kinetic_energy": "S 88%"}, {"frequency_cm-1": 249, "symmetry": "B1 (∥ a)", "relative_intensity": 6, "raman_active": true, "kinetic_energy": "S 88%", "motion": "stretches Ag–S"}, {"frequency_cm-1": 251, "symmetry": "A2", "relative_intensity": null, "raman_active": true, "kinetic_energy": "S 91%", "motion": "stretches Ag–S"}, {"frequency_cm-1": 253, "symmetry": "A1 (∥ c)", "relative_intensity": 6, "raman_active": true, "kinetic_energy": "S 97%"}, {"frequency_cm-1": 254, "symmetry": "B2 (∥ b)", "relative_intensity": 1, "raman_active": true, "kinetic_energy": "S 95%", "motion": "stretches Ag–S"}, {"frequency_cm-1": 256, "symmetry": "B2 (∥ b)", "relative_intensity": 2, "raman_active": true, "kinetic_energy": "S 96%"}, {"frequency_cm-1": 265, "symmetry": "A1 (∥ c)", "relative_intensity": 1, "raman_active": true, "kinetic_energy": "S 94%", "motion": "stretches Ag–S"}, {"frequency_cm-1": 325, "symmetry": "B1 (∥ a)", "relative_intensity": 100, "raman_active": true, "kinetic_energy": "S 80%, Sn 19%", "motion": "stretches Sn–S"}, {"frequency_cm-1": 328, "symmetry": "A1 (∥ c)", "relative_intensity": 0, "raman_active": true, "kinetic_energy": "S 99%", "motion": "stretches Sn–S"}, {"frequency_cm-1": 329, "symmetry": "B2 (∥ b)", "relative_intensity": 7, "raman_active": true, "kinetic_energy": "S 99%", "motion": "stretches Sn–S"}, {"frequency_cm-1": 329, "symmetry": "A2", "relative_intensity": null, "raman_active": true, "kinetic_energy": "S 80%, Sn 20%", "motion": "stretches Sn–S"}, {"frequency_cm-1": 338, "symmetry": "A1 (∥ c)", "relative_intensity": 1, "raman_active": true, "kinetic_energy": "S 80%, Sn 20%", "motion": "stretches Sn–S"}, {"frequency_cm-1": 340, "symmetry": "B2 (∥ b)", "relative_intensity": 0, "raman_active": true, "kinetic_energy": "S 81%, Sn 19%", "motion": "stretches Sn–S"}, {"frequency_cm-1": 341, "symmetry": "A1 (∥ c)", "relative_intensity": 87, "raman_active": true, "kinetic_energy": "S 83%, Sn 17%", "motion": "stretches Sn–S"}, {"frequency_cm-1": 349, "symmetry": "B2 (∥ b)", "relative_intensity": 55, "raman_active": true, "kinetic_energy": "S 80%, Sn 20%", "motion": "stretches Sn–S"}]}, "structure": {"cell": {"a": 8.003, "b": 7.174, "c": 6.772}, "sites": [["Ag", "4b", 0.2545, 0.1692, 0], ["Hg", "2a", 0, 0.647, 0.0154], ["Sn", "2a", 0, 0.3323, 0.5142], ["S", "2a", 0, 0.3208, 0.158], ["S", "2a", 0, 0.6474, 0.6361], ["S", "4b", 0.243, 0.1636, 0.6296]], "relaxed_in": "r²SCAN+rVV10", "starting_structure": "a calculated one from the Materials Project"}, "ground_state": {"method": "r²SCAN+rVV10", "program": "dft", "energy_above_hull_meV_per_atom": 17, "magnetic_order": "none"}, "notes_on_the_results": {"notes": ["The second strongest line, at 341 cm⁻¹, is 87% as strong as the strongest, so a small error could make them change places.", "The Born charges, as means over directions and each element's atoms, are 1.13 for Ag, 2.64 for Hg, 3.10 for Sn and −2.00 for S. A line's dipole needn't follow from the mean Born charges, since their principal values run from −3.10 to −1.15 for S.", "The lowest vibration at Γ, at 18 cm⁻¹, is too near zero to tell whether the crystal would distort."]}, "run_times": {"this_property": ["r²SCAN+rVV10 finite-difference Γ-point phonons with their ground state, 2 runs (16 atoms): 16 s (96 k-points) and 44 s (420 k-points) on one H100 GPU.", "r²SCAN DFPT permittivity and Born charges with their ground state (16 atoms, 96 k-points, further k-points of its own for the field's response): 13 min on 4 vCPUs (Intel Xeon Platinum 8124M).", "Together these used 52 vCPU-minutes and 60 s of an H100."]}}